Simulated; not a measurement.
{"material": "amorphous SiO₂/largely crystalline HfO₂ with an oxide layer of 50% Ga and 50% Li", "family": "dipole layers between amorphous silica and largely crystalline hafnia", "design": {"dopant": "Li", "codopant": "Ga", "share": 50}, "added_cations_1e14_per_cm2": {"Ga": 3.63, "Li": 3.63}, "method": "Learned potentials made this structure. NEP89 quenched the two films, and PET-MAD relaxed them, and then, with every mass set to 25 u, melted the middle of the stack at 5000 K, held it at 3200 K for 4.5 ps, cooled it to 1400 K in 9 ps and then to 100 K, and relaxed it. r²SCAN at 500 eV (PAW, Γ point, dipole correction) then relaxed it for up to 12 steps, towards 0.12 eV/Å. Atoms tagged 0 stayed where the potentials put them, and those tagged 2 moved as one body. The undoped stacks' and crystalline oxides' values were calculated beforehand in the DFT code, with the same PAW files. A threshold shift is the vacuum step of a blank, which is the same stack with a layer of HfO₂, less this stack's.", "check_against_measurements": "This method missed its check: for six elements, differences between mean shifts were 0.32 V off, where 0.25 was allowed and predicting no change gives 0.44. That supports a large change's direction, and not its size. The other quantities are unchecked. No measured shift was compared for Ga. No measured shift was compared for Li.", "limits": "There is no silicon channel, gate metal or fixed charge, and the layer was put at the interface by hand. The potentials have no explicit long-range electrostatics. PET-MAD's energies favour large dipoles more than r²SCAN's do, so it probably exaggerates differences between layers. The slab's free faces can set its gap. The melt's height is fixed by an assumed volume for each oxide, which the added thickness mostly repeats.", "note": "This is one small glass. Its step scatters from glass to glass by 0.6 to 1.2 V, depending on the layer, so only the mean of many is a prediction. A state's shares are as the DFT code divides it among the atoms, and another division would give other shares.", "zero_of_the_shifts": "The blank only adds HfO₂ to HfO₂, which should shift nothing, yet its vacuum step lies 0.26 ± 0.05 V from that of the stack with no layer, for an unknown cause. So the zero of these shifts is unsure by about that much, and those from the blank were mostly more negative than the measured ones.", "threshold_shift_of_all_cells_V": {"mean": -0.603, "standard_error": 0.082, "cells": 127, "mean_from_the_stack_with_no_layer": -0.336}, "r2SCAN": {"vacuum_step_hafnia_less_silica_eV": -1.326, "slab_gap_eV": 4.074, "highest_filled_state_shares": {"Si": 0.01, "O": 0.95, "Hf": 0.02, "Ga": 0.01, "Li": 0.01}, "lowest_empty_state_shares": {"Si": 0.01, "O": 0.45, "Hf": 0.49, "Ga": 0.02, "Li": 0.04}, "threshold_shift_V": 0.365, "largest_force_left_eV_per_angstrom": 0.081, "dopants": {"Ga": {"effective_coordination_number": 4.15, "oxygen_bond_angstrom": 1.865, "share_of_its_oxygens_on_Si": 0.31, "share_of_its_oxygens_on_Hf": 0.62}, "Li": {"effective_coordination_number": 2.85, "oxygen_bond_angstrom": 1.93, "share_of_its_oxygens_on_Si": 0.18, "share_of_its_oxygens_on_Hf": 0.73}}, "Si_O_Si_bridges": 45, "oxygens_on_one_Si": 6, "O_O_bonds": 0}, "structure_from_the_learned_potentials": {"cell_angstrom": [10.5, 10.5, 28.0], "elements": "Si O Si O O Si Si O Si O O O O Si O Si O O O O Si O Si O O Si Si Si O O O O Si O O Si O O O Si O O O Si O Si O O O O O O O Si Si O O O O O O O Si Si Si O Si O O Si O O Hf Hf Hf Hf Hf O O O Hf Hf O Hf Hf O O O O O O Hf O O O O O O Hf Hf O Hf O O O O O O Hf O O O Hf O Hf O Hf Hf O O O O O Hf O Hf O O O O O Hf Hf O Hf Hf O O O O O O O O Ga Li O Ga O Li O O Ga O Ga Li O O Li O", "tags": "1111001010010000000001011110000101010010101000101011001100011111111100112221222221112211211212121111121211121212221211212212121212211221211121221111111111111111", "positions_angstrom": [[7.375, 4.8, 9.206], [5.64, 1.805, 11.85], [1.503, 1.902, 11.348], [2.912, 1.352, 12.016], [0.617, 8.298, 5.787], [5.634, 7.336, 8.468], [6.79, 2.948, 11.898], [6.863, 6.361, 8.917], [8.951, 9.509, 10.906], [8.092, 10.269, 7.864], [0.619, 5.64, 5.923], [4.851, 7.875, 9.795], [3.835, 1.949, 5.297], [0.667, 4.243, 6.753], [4.625, 6.351, 7.642], [8.202, 0.136, 6.269], [4.425, 3.103, 7.538], [7.179, 9.641, 5.457], [0.771, 4.534, 8.352], [8.822, 2.155, 8.498], [4.677, 1.736, 8.377], [6.82, 3.738, 10.406], [8.435, 2.931, 7.131], [2.485, 9.212, 9.767], [5.34, 6.18, 13.719], [4.863, 4.65, 13.497], [4.306, 1.225, 11.185], [1.352, 7.004, 6.383], [7.817, 1.752, 6.146], [5.42, 7.312, 5.296], [9.778, 3.491, 6.431], [10.437, 9.524, 10.324], [3.579, 0.453, 5.94], [8.156, 2.179, 12.446], [2.006, 3.444, 6.32], [3.808, 8.834, 10.614], [9.753, 10.49, 5.789], [1.272, 7.04, 8.017], [3.525, 8.213, 12.082], [5.799, 8.831, 5.862], [4.672, 10.184, 10.885], [2.869, 7.014, 5.835], [1.6, 3.507, 11.306], [7.788, 0.97, 8.912], [6.238, 1.427, 8.701], [0.658, 9.84, 6.285], [8.747, 5.25, 9.908], [2.009, 0.063, 5.73], [1.623, 5.896, 12.587], [0.725, 9.852, 7.894], [8.027, 0.226, 10.312], [9.616, 0.773, 14.482], [3.978, 0.544, 7.518], [3.627, 3.347, 6.143], [2.395, 4.913, 11.595], [1.343, 1.138, 9.898], [5.976, 8.555, 7.455], [4.214, 4.76, 5.544], [7.401, 4.099, 7.654], [0.186, 6.602, 10.306], [8.433, 7.983, 10.729], [3.984, 1.986, 9.796], [9.177, 6.49, 10.889], [1.163, 5.916, 9.198], [9.304, 1.08, 12.908], [1.817, 6.17, 17.323], [1.152, 10.08, 9.437], [3.873, 4.555, 12.2], [4.566, 9.791, 5.379], [4.319, 6.324, 6.039], [0.194, 1.55, 12.224], [2.49, 5.591, 10.093], [6.894, 4.466, 21.173], [9.481, 2.713, 22.271], [4.231, 9.715, 22.264], [2.908, 4.606, 16.393], [9.483, 9.712, 22.269], [8.334, 0.966, 22.697], [5.485, 6.214, 20.688], [2.763, 6.215, 20.884], [1.647, 4.466, 21.175], [5.288, 6.157, 18.493], [4.17, 7.922, 18.677], [0.318, 2.639, 18.503], [9.48, 6.212, 22.271], [5.525, 4.469, 22.648], [9.367, 8.076, 18.908], [1.012, 4.47, 19.102], [0.275, 7.968, 22.637], [1.342, 9.766, 16.821], [3.956, 9.754, 16.879], [1.648, 7.966, 21.168], [1.325, 4.782, 15.174], [8.333, 4.466, 22.699], [1.801, 10.001, 14.094], [0.274, 4.461, 22.645], [6.69, 9.554, 17.045], [1.557, 0.866, 18.96], [2.78, 7.966, 17.169], [2.674, 0.83, 17.311], [4.261, 1.216, 18.381], [6.896, 7.961, 21.169], [1.443, 8.097, 18.908], [2.76, 2.718, 20.887], [6.636, 0.939, 19.081], [4.254, 4.331, 18.086], [9.424, 9.238, 16.679], [0.236, 2.708, 20.689], [5.622, 2.763, 18.56], [8.015, 6.212, 20.877], [6.664, 7.912, 19.008], [5.482, 2.724, 20.688], [6.898, 0.966, 21.169], [2.76, 9.716, 20.876], [10.445, 9.715, 18.49], [5.524, 0.967, 22.636], [0.1, 9.545, 14.989], [5.4, 9.728, 18.526], [8.334, 7.959, 22.697], [4.232, 6.528, 16.533], [8.01, 2.717, 20.883], [3.084, 7.969, 22.694], [9.565, 1.002, 18.473], [4.231, 2.717, 22.274], [9.172, 6.091, 17.447], [1.645, 0.965, 21.17], [1.987, 2.697, 16.982], [3.084, 0.964, 22.695], [9.612, 3.427, 17.196], [0.233, 9.717, 20.684], [5.525, 7.966, 22.64], [7.978, 7.907, 17.341], [7.942, 4.486, 16.866], [3.084, 4.469, 22.704], [4.232, 6.216, 22.273], [0.25, 6.347, 18.61], [5.483, 9.711, 20.681], [6.634, 6.193, 16.984], [8.549, 4.854, 15.039], [6.721, 4.526, 19.034], [0.24, 6.211, 20.69], [2.346, 7.627, 15.07], [0.274, 0.961, 22.643], [8.007, 9.713, 20.887], [3.16, 8.807, 13.833], [10.24, 3.838, 15.34], [6.261, 3.912, 13.081], [5.614, 7.123, 15.268], [10.23, 7.537, 14.431], [5.598, 9.939, 15.575], [6.797, 2.792, 16.978], [8.986, 10.006, 12.464], [8.629, 6.492, 14.17], [8.875, 6.082, 12.41], [1.218, 6.365, 14.268], [5.314, 7.734, 12.682], [4.924, 8.718, 14.425], [4.152, 4.14, 14.881], [7.887, 1.075, 17.592], [7.476, 7.604, 15.12]]}, "structure_after_r2SCAN": {"cell_angstrom": [10.5, 10.5, 28.0], "elements": "Si O Si O O Si Si O Si O O O O Si O Si O O O O Si O Si O O Si Si Si O O O O Si O O Si O O O Si O O O Si O Si O O O O O O O Si Si O O O O O O O Si Si Si O Si O O Si O O Hf Hf Hf Hf Hf O O O Hf Hf O Hf Hf O O O O O O Hf O O O O O O Hf Hf O Hf O O O O O O Hf O O O Hf O Hf O Hf Hf O O O O O Hf O Hf O O O O O Hf Hf O Hf Hf O O O O O O O O Ga Li O Ga O Li O O Ga O Ga Li O O Li O", "tags": "1111001010010000000001011110000101010010101000101011001100011111111100112221222221112211211212121111121211121212221211212212121212211221211121221111111111111111", "positions_angstrom": [[7.415, 4.827, 9.163], [5.72, 1.831, 11.791], [1.595, 1.967, 11.238], [2.968, 1.432, 11.993], [0.617, 8.298, 5.787], [5.634, 7.336, 8.468], [6.847, 3.002, 11.839], [6.863, 6.361, 8.917], [9.063, 9.552, 10.899], [8.092, 10.269, 7.864], [0.619, 5.64, 5.923], [4.916, 7.912, 9.795], [3.835, 1.949, 5.297], [0.667, 4.243, 6.753], [4.625, 6.351, 7.642], [8.202, 0.136, 6.269], [4.425, 3.103, 7.538], [7.179, 9.641, 5.457], [0.771, 4.534, 8.352], [8.822, 2.155, 8.498], [4.677, 1.736, 8.377], [6.883, 3.8, 10.373], [8.435, 2.931, 7.131], [2.569, 9.254, 9.613], [5.43, 6.256, 13.484], [4.941, 4.726, 13.328], [4.358, 1.276, 11.168], [1.352, 7.004, 6.383], [7.817, 1.752, 6.146], [5.42, 7.312, 5.296], [9.778, 3.491, 6.431], [10.568, 9.583, 10.371], [3.579, 0.453, 5.94], [8.22, 2.251, 12.342], [2.006, 3.444, 6.32], [3.836, 8.888, 10.523], [9.753, 10.49, 5.789], [1.272, 7.04, 8.017], [3.488, 8.22, 11.935], [5.799, 8.831, 5.862], [4.69, 10.228, 10.862], [2.869, 7.014, 5.835], [1.707, 3.562, 11.157], [7.788, 0.97, 8.912], [6.238, 1.427, 8.701], [0.658, 9.84, 6.285], [8.841, 5.301, 9.723], [2.009, 0.063, 5.73], [1.806, 5.929, 12.424], [0.725, 9.852, 7.894], [8.1, 0.238, 10.31], [9.735, 1.009, 14.37], [3.978, 0.544, 7.518], [3.627, 3.347, 6.143], [2.542, 4.938, 11.435], [1.455, 1.178, 9.803], [5.976, 8.555, 7.455], [4.214, 4.76, 5.544], [7.401, 4.099, 7.654], [0.283, 6.597, 10.298], [8.546, 8.039, 10.657], [4.013, 2.036, 9.791], [9.24, 6.511, 10.755], [1.215, 5.905, 9.164], [9.395, 1.217, 12.804], [1.848, 6.378, 17.0], [1.221, 10.12, 9.395], [4.031, 4.561, 11.982], [4.566, 9.791, 5.379], [4.319, 6.324, 6.039], [0.239, 1.661, 12.045], [2.614, 5.617, 9.941], [6.974, 4.657, 20.797], [9.562, 2.904, 21.895], [4.311, 9.906, 21.888], [2.904, 4.774, 16.148], [9.564, 9.903, 21.893], [8.415, 1.157, 22.321], [5.565, 6.404, 20.312], [2.843, 6.406, 20.508], [1.728, 4.657, 20.799], [5.331, 6.347, 18.151], [4.241, 8.12, 18.352], [0.398, 2.811, 18.141], [9.561, 6.402, 21.895], [5.605, 4.659, 22.272], [9.433, 8.258, 18.571], [1.095, 4.651, 18.724], [0.355, 8.159, 22.261], [1.4, 9.923, 16.471], [4.019, 9.921, 16.521], [1.728, 8.157, 20.792], [1.308, 4.912, 14.948], [8.413, 4.657, 22.323], [1.846, 10.13, 13.808], [0.354, 4.652, 22.269], [6.757, 9.735, 16.688], [1.646, 1.027, 18.59], [2.836, 8.156, 16.865], [2.72, 0.997, 16.919], [4.316, 1.406, 17.973], [6.977, 8.152, 20.793], [1.507, 8.285, 18.572], [2.841, 2.909, 20.511], [6.7, 1.131, 18.706], [4.289, 4.518, 17.81], [9.492, 9.384, 16.336], [0.316, 2.899, 20.313], [5.661, 2.94, 18.194], [8.095, 6.402, 20.501], [6.736, 8.087, 18.644], [5.562, 2.915, 20.312], [6.978, 1.156, 20.793], [2.84, 9.907, 20.5], [10.516, 9.894, 18.139], [5.604, 1.158, 22.26], [0.134, 9.665, 14.652], [5.465, 9.934, 18.148], [8.415, 8.149, 22.321], [4.259, 6.686, 16.244], [8.09, 2.908, 20.507], [3.164, 8.16, 22.318], [9.645, 1.172, 18.12], [4.311, 2.908, 21.898], [9.196, 6.261, 17.131], [1.725, 1.156, 20.794], [2.028, 2.866, 16.661], [3.164, 1.155, 22.319], [9.637, 3.595, 16.905], [0.313, 9.908, 20.308], [5.605, 8.157, 22.264], [8.046, 8.08, 17.004], [7.966, 4.638, 16.577], [3.164, 4.66, 22.328], [4.313, 6.407, 21.897], [0.29, 6.532, 18.258], [5.564, 9.902, 20.305], [6.659, 6.375, 16.613], [8.578, 4.99, 14.769], [6.802, 4.709, 18.65], [0.32, 6.402, 20.314], [2.368, 7.758, 14.813], [0.355, 1.152, 22.267], [8.087, 9.904, 20.511], [3.201, 8.928, 13.621], [10.225, 3.948, 15.025], [6.329, 3.927, 13.043], [5.691, 7.25, 15.003], [10.28, 7.649, 14.106], [5.686, 10.084, 15.209], [6.817, 2.956, 16.608], [9.132, 10.081, 12.466], [8.666, 6.62, 13.925], [8.86, 6.039, 12.226], [1.257, 6.48, 14.026], [5.321, 7.772, 12.435], [4.982, 8.81, 14.136], [4.162, 4.261, 14.676], [7.954, 1.257, 17.201], [7.546, 7.794, 14.802]]}, "run_times": ["melt and quench of 2 cells with the learned potential PET-MAD, 64 runs (160 atoms): 3,092 to 6,317 s each on 4 vCPUs (AMD EPYC, Intel Xeon).", "r²SCAN relaxation, 128 runs (160 atoms): 94 to 675 s each on 16 vCPUs (AMD EPYC, Intel Xeon).", "HSE06 single point, 4 runs (160 atoms): 408 to 799 s each on 16 vCPUs (AMD EPYC, Intel Xeon)."]}